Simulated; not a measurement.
{"material": "amorphous La₂O₃", "defect": "interstitial Li", "method": "These results are calculated by density functional theory, in the hybrid HSE06 unless a key names another functional. The film is modelled by 6 periodic cells, with no surface, which were chosen from 9 for a low energy and a wide gap. First the learned potential PET-MAD-S 1.6 quenched them from the melt at about 400 K/ps, with springs to keep hot anions from pairing. r²SCAN then aged each by keeping whichever of over 100 local disturbances lowered it, and r²SCAN+rVV10 relaxed it to zero stress. Plain r²SCAN then relaxed its atoms once more. Each site is a random hollow of a cell. The film only relaxes about the defect, and isn't melted or annealed with it, so an impurity that was there during growth may be bonded otherwise. The search can move the defect by a bond or more, and to another place at each charge. Our plane-wave PAW DFT code relaxed each charge at fixed volume and spin, first in r²SCAN (500 eV) from distorted starts and from the neighbouring charges' structures, and then in HSE06 (450 eV) from the best of those, at Γ. Spin–orbit coupling and zero-point motion are left out. Charged cells have Kumagai and Oba's correction, and vertical levels that of Gake et al., both in our own code, with the film's dielectric constants from perturbation theory in r²SCAN, at Γ in one to three of its cells. A carrier that is trapped away from the defect gets a point charge of its own, even in a neutral cell. With a distant carrier the correction is rough, and can be off by more than the error stated below.", "known_error": "In our tests, mostly on vacancies, H and main-group guests in oxides and nitrides, a site's thermodynamic level in HSE06 moved by 0.05 eV in VASP at the same structures (root mean square), by 0.2 in a cell four times as large, and by 0.2 with 60% more starts, which moved a mean of six sites by 0.1. Most hardly moved, and a few by 1 eV or more. Those starts moved HSE06's vertical levels by 0.4 eV, and formation energies in both HSE06 and r²SCAN by 0.2, apart from two sites in Si₃N₄. Where we compared them, HSE06's gaps of such cells lay from about 1.5 eV under measured ones (SiO₂ and AlN) to about 1 over (Nb₂O₅), so whether a level near an edge is in a real film's gap isn't settled.", "check_against_measurements": "In HSE06, eleven vertical levels in amorphous oxides were 0.9 eV from measured absorption, photoemission and detrapping energies (root mean square), which misses our bar of 0.6, though an absorption also has the attraction that these leave out. The error in a change was 1.2 eV, against 2.1 for predicting none. HSE06's thermodynamic levels in two silicate glasses failed against redox potentials in melts: under 80% of pairs were in order, and changes were worse than predicting none. A melt compensates each charge and these cells don't, and the errors follow the defect's charge, by about 1 eV for each unit.", "definitions": "A level is the Fermi level at which two relaxed charges are equal in energy, whatever barrier lies between them. A vertical level keeps the atoms of its first charge, and has no attraction between electron and hole. Each method's edges are its own highest filled and lowest empty levels of the same cell with nothing added. They can be tail states, and they and the film's own traps can lie on the miscoordinated atoms that a fast quench leaves. U is the level at which a charge gains an electron less that at which it loses one. It is given only at sites where every carrier is on or beside the defect, and the spin on the Li changes in both steps with no bond between anions made or broken, so its mean needn't be the difference of the mean levels. A carrier counts as spread if under about half of it lies in a sphere of 15 atoms' volume. So small a cell can't hold a shallow, hydrogen-like state. A state with no unpaired electron is spin-restricted. Each method has its own state of each charge, which is the lowest that it found, except that one with a spread carrier has to be 0.7 eV lower to count, and one with a carrier trapped elsewhere 0.5 eV. Charges that weren't tried can be lower, as the film itself can trap further carriers. A bond is any contact within 0.45 Å of the covalent radii's sum that no third atom bridges at over 80°. But two cations, or two anions, that have two N or O neighbours in common count as bonded only if they share a filled orbital near the gap. Formation energies have the Fermi level at the method's own valence edge, and exchange atoms with bcc Li. They leave out what the glass itself gained, where undoing the defect shows a gain. If the Li held all the change, its formal valence would be the charge.", "charges_tried": ["+1", "0"], "sites": 6, "levels": [{"charges": "+1/0", "above_valence_edge_in_hse06_ev": {"mean": 4.11, "standard_deviation": 0.2, "sites": 6}, "below_conduction_edge_in_hse06_ev": {"mean": 0.64, "standard_deviation": 0.21, "sites": 6}, "above_valence_edge_by_site_in_hse06_ev": [4.31, 4.02, 4.42, 4.03, 3.93, 3.97], "above_valence_edge_where_all_carriers_are_on_or_beside_the_defect_in_hse06_ev": {"mean": 4.17, "standard_deviation": 0.23, "sites": 4}, "above_valence_edge_in_r2scan_ev": {"mean": 3.43, "standard_deviation": 0.17, "sites": 6}, "notes_on_hse06": ["At 2 of the 6 sites a carrier lies mainly on the film's atoms beyond the defect's first neighbours at charge 0, in a trap that the film has anyway or that the defect made.", "At 1 of the 6 sites the spin changes on the atoms beside the Li, and hardly on the Li itself."]}], "vertical_levels": [{"from_charge": "0", "to_charge": "+1", "above_valence_edge_in_hse06_ev": {"mean": 2.82, "standard_deviation": 0.35, "sites": 3}, "below_conduction_edge_in_hse06_ev": {"mean": 1.98, "standard_deviation": 0.33, "sites": 3}, "above_valence_edge_by_site_in_hse06_ev": [3.15, null, 2.85, 2.46, null, null], "notes_on_hse06": ["At 3 of the 6 sites there is no value, as a carrier lay away from the defect, the orbital nearest the gap wasn't the defect's, the changed state wasn't found on it, or a calculation failed. The mean leaves such sites out."]}], "states_in_hse06": [{"charge": "+1", "sites_where_it_is_the_lowest_of_the_charges_tried_somewhere_in_the_gap": 6, "sites_by_unpaired_electrons": {"0": 6}, "bonds_of_the_added_Li": {"O": {"mean_number": 3.3, "mean_length_angstrom": 1.94}}, "formation_energy_in_r2scan_ev": {"mean": -3.19, "standard_deviation": 0.67, "sites": 6}}, {"charge": "0", "sites_by_where_its_carriers_lie": {"on or beside the defect": 4, "some trapped elsewhere in the film": 2}, "sites_where_it_is_the_lowest_of_the_charges_tried_somewhere_in_the_gap": 6, "sites_by_unpaired_electrons": {"1": 6}, "sites_by_element_with_most_spin": {"Li": 3, "La": 3}, "the_guests_spin_and_bonds_are_of": "the 4 of these sites with no carrier elsewhere", "spin_on_the_added_Li_where_the_state_has_unpaired_electrons": {"mean": 0.27, "standard_deviation": 0.1, "sites": 4}, "bonds_of_the_added_Li": {"O": {"mean_number": 2.8, "mean_length_angstrom": 1.92}, "La": {"mean_number": 0.5, "mean_length_angstrom": 3.29}}, "formation_energy_in_r2scan_ev": {"mean": 0.24, "standard_deviation": 0.68, "sites": 6}}], "film": {"cells": 6, "atoms_in_a_cell": {"La": 42, "O": 63}, "atoms_of_all_its_cells_by_number_of_bonds_in_r2scan": {"La": {"5": 21, "6": 139, "7": 86, "8": 6}, "O": {"3": 15, "4": 277, "5": 82, "6": 4}}, "density_in_r2scan_rvv10_g_per_cm3": 6.2, "static_dielectric_constant_in_r2scan": 27.33, "electronic_dielectric_constant_in_r2scan": 4.31, "gap_in_hse06_ev": 4.76, "gap_in_r2scan_ev": 3.74, "cells_found_to_trap_one_hole_stably_with_nothing_added_in_hse06": "6 of 6", "level_of_that_hole_above_valence_edge_in_hse06_ev": {"mean": 0.87, "standard_deviation": 0.08, "sites": 6}, "cells_found_to_trap_one_electron_stably_with_nothing_added_in_hse06": "6 of 6", "level_of_that_electron_above_valence_edge_in_hse06_ev": {"mean": 4.09, "standard_deviation": 0.18, "sites": 6}}, "run_times": ["a batch of r²SCAN relaxations in our DFT code, 70 runs (105 to 106 atoms): 15 to 988 s each on 16 vCPUs (AMD EPYC).", "a batch of HSE06 relaxations in our DFT code, 29 runs (105 to 106 atoms): 38 to 869 s each on 16 vCPUs (AMD EPYC).", "a batch of HSE06 single points in our DFT code, 3 runs (106 atoms): 42 to 49 s each on 16 vCPUs (AMD EPYC)."]}